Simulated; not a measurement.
{"series": "Ions by the loss of Cp from MCpMe, in the gas", "what_changes": "the central atom, M", "about": "These values are gathered from the members' own records, and the series may have further members that aren't given here. A pair of members is compared in the methods that have both. The methods disagree on it if two put it in opposite orders, each by more than any stated margin, and it's otherwise too close to tell if one is within that margin. Signs are counted likewise. A percentage is null where the mean size is within the margin. Agreement between methods doesn't show that they're right.", "quantities": [{"quantity": "the threshold at 0 K of dissociative attachment, with the electron on what is lost, in eV", "methods_and_checks": ["A threshold is the least energy that an electron has to bring for the parts at rest, with no barrier or resonance calculated, and a negative one means that the step gives out energy. Single points in PySCF, in a triple-zeta basis with diffuse functions (quadruple zeta for CCSD(T)), on ωB97X-D3(BJ) structures, with a shared spin–orbit shift and, unless the value is vertical, zero-point energy. A member may never have been made. Each ion has the lowest form that any start reached. Other isomers weren't searched for, and may lie lower. Thresholds of attachment aren't checked against measurements."], "members": [{"member": "e⁻ + TiCpMe → TiMe + Cp⁻", "ωB97M-V": 2.54, "PBE0-D3(BJ)": 2.48, "r²SCAN-D4": 2.41, "B2GP-PLYP-D3(BJ)": 2.61, "CCSD(T)": 2.84}, {"member": "e⁻ + ZrCpMe → ZrMe + Cp⁻", "note": "The methods disagree on the spin of ZrMe: the quartet is lower in PBE0-D3(BJ) and r²SCAN-D4, by up to 0.15 eV. The relaxed ZrMe is taken as the doublet in every method. In the reference determinant of CCSD(T), ZrMe is a mixture of spins (⟨S²⟩ is 1.03, against 0.75 for a pure doublet), which makes CCSD(T) and B2GP-PLYP-D3(BJ) less sure.", "ωB97M-V": 2.71, "PBE0-D3(BJ)": 2.89, "r²SCAN-D4": 2.78, "B2GP-PLYP-D3(BJ)": 2.91, "CCSD(T)": 2.8}, {"member": "e⁻ + HfCpMe → HfMe + Cp⁻", "note": "In ωB97M-V, HfCpMe is a mixture of spins (⟨S²⟩ is 0.41, against 0.00 for a pure singlet), and no energy is corrected for that.", "ωB97M-V": 2.58, "PBE0-D3(BJ)": 2.65, "r²SCAN-D4": 2.67, "B2GP-PLYP-D3(BJ)": 2.63, "CCSD(T)": 2.53}, {"member": "e⁻ + MoCpMe → MoMe + Cp⁻", "ωB97M-V": 1.55, "PBE0-D3(BJ)": 1.41, "r²SCAN-D4": 1.29, "B2GP-PLYP-D3(BJ)": 1.7, "CCSD(T)": 1.66}, {"member": "e⁻ + RuCpMe → RuMe + Cp⁻", "note": "ωB97M-V is 0.36 eV from CCSD(T) for this value, so the main value is unsure.", "ωB97M-V": 2.08, "PBE0-D3(BJ)": 2.0, "r²SCAN-D4": 2.1, "B2GP-PLYP-D3(BJ)": 2.34, "CCSD(T)": 2.43}, {"member": "e⁻ + ZnCpMe → ZnMe + Cp⁻", "ωB97M-V": 1.31, "PBE0-D3(BJ)": 1.24, "r²SCAN-D4": 1.24, "B2GP-PLYP-D3(BJ)": 1.26, "CCSD(T)": 1.58}, {"member": "e⁻ + GaCpMe → GaMe + Cp⁻", "ωB97M-V": -0.61, "PBE0-D3(BJ)": -0.43, "r²SCAN-D4": -0.33, "B2GP-PLYP-D3(BJ)": -0.51, "CCSD(T)": -0.57}, {"member": "e⁻ + InCpMe → InMe + Cp⁻", "ωB97M-V": -0.63, "PBE0-D3(BJ)": -0.53, "r²SCAN-D4": -0.41, "B2GP-PLYP-D3(BJ)": -0.59, "CCSD(T)": -0.62}, {"member": "e⁻ + SiCpMe → SiMe + Cp⁻", "ωB97M-V": 1.28, "PBE0-D3(BJ)": 1.29, "r²SCAN-D4": 1.23, "B2GP-PLYP-D3(BJ)": 1.23, "CCSD(T)": 1.21}], "agreement": {"margin": 0.05, "all methods": {"on_each_member's_sign": {"agree": 9, "disagree": 0}, "on_each_pair's_order": {"agree": 31, "disagree": 1, "too_close_to_tell": 4}}, "PBE0-D3(BJ) against ωB97M-V": {"on_each_member's_sign": {"agree": 9, "disagree": 0}, "on_each_pair's_order": {"agree": 33, "disagree": 0, "too_close_to_tell": 3}, "mean_difference": 0.0211, "mean_absolute_difference_as_percent_of_the_mean_size": 5.8, "mean_absolute_difference_in_changes_between_members_as_percent_of_their_mean_size": 9.6}, "r²SCAN-D4 against ωB97M-V": {"on_each_member's_sign": {"agree": 9, "disagree": 0}, "on_each_pair's_order": {"agree": 32, "disagree": 0, "too_close_to_tell": 4}, "mean_difference": 0.0189, "mean_absolute_difference_as_percent_of_the_mean_size": 7.8, "mean_absolute_difference_in_changes_between_members_as_percent_of_their_mean_size": 13.9}, "B2GP-PLYP-D3(BJ) against ωB97M-V": {"on_each_member's_sign": {"agree": 9, "disagree": 0}, "on_each_pair's_order": {"agree": 33, "disagree": 0, "too_close_to_tell": 3}, "mean_difference": 0.0856, "mean_absolute_difference_as_percent_of_the_mean_size": 6.3, "mean_absolute_difference_in_changes_between_members_as_percent_of_their_mean_size": 8.6}, "CCSD(T) against ωB97M-V": {"on_each_member's_sign": {"agree": 9, "disagree": 0}, "on_each_pair's_order": {"agree": 32, "disagree": 0, "too_close_to_tell": 4}, "mean_difference": 0.117, "mean_absolute_difference_as_percent_of_the_mean_size": 8.4, "mean_absolute_difference_in_changes_between_members_as_percent_of_their_mean_size": 12.7}}}, {"quantity": "the threshold at 0 K of dissociative ionisation, in eV", "methods_and_checks": ["A threshold is the least energy that an electron has to bring for the parts at rest, with no barrier or resonance calculated, and a negative one means that the step gives out energy. Single points in PySCF, in a triple-zeta basis with diffuse functions (quadruple zeta for CCSD(T)), on ωB97X-D3(BJ) structures, with a shared spin–orbit shift and, unless the value is vertical, zero-point energy. A member may never have been made. Each ion has the lowest form that any start reached. Other isomers weren't searched for, and may lie lower. The check that follows covers only the members that are marked as within it. On 16 measured thresholds of dissociative ionisation (of halomethanes, three hydrides and three carbonyls), ωB97M-V is off by a mean of 0.25 eV (2.1%), which passes the limit of 3% that was set beforehand, as do its trends."], "members": [{"member": "e⁻ + TiCpMe → TiMe⁺ + Cp + 2 e⁻", "note": "ωB97M-V is 0.45 eV from CCSD(T) for this value, so the main value is unsure.", "ωB97M-V": 10.59, "PBE0-D3(BJ)": 10.65, "r²SCAN-D4": 10.69, "B2GP-PLYP-D3(BJ)": 10.76, "CCSD(T)": 11.04}, {"member": "e⁻ + ZrCpMe → ZrMe⁺ + Cp + 2 e⁻", "ωB97M-V": 10.69, "PBE0-D3(BJ)": 10.7, "r²SCAN-D4": 10.61, "B2GP-PLYP-D3(BJ)": 10.84, "CCSD(T)": 10.89}, {"member": "e⁻ + HfCpMe → HfMe⁺ + Cp + 2 e⁻", "note": "In ωB97M-V, HfCpMe is a mixture of spins (⟨S²⟩ is 0.41, against 0.00 for a pure singlet), and no energy is corrected for that. In ωB97M-V, HfMe⁺ is a mixture of spins (⟨S²⟩ is 0.33, against 0.00 for a pure singlet), and no energy is corrected for that.", "ωB97M-V": 10.74, "PBE0-D3(BJ)": 10.72, "r²SCAN-D4": 10.67, "B2GP-PLYP-D3(BJ)": 10.84, "CCSD(T)": 10.82}, {"member": "e⁻ + MoCpMe → MoMe⁺ + Cp + 2 e⁻", "note": "CCSD(T) is unsure, since its triples move it by 0.65 eV for this value.", "ωB97M-V": 10.49, "PBE0-D3(BJ)": 10.49, "r²SCAN-D4": 10.52, "B2GP-PLYP-D3(BJ)": 10.79, "CCSD(T)": 10.84}, {"member": "e⁻ + RuCpMe → RuMe⁺ + Cp + 2 e⁻", "note": "CCSD(T) is unsure, since its triples move it by 0.86 eV for this value. The triplet of RuMe⁺ lies too close to its quintet to be sure of its spin.", "ωB97M-V": 11.36, "PBE0-D3(BJ)": 11.19, "r²SCAN-D4": 11.25, "B2GP-PLYP-D3(BJ)": 11.62, "CCSD(T)": 11.67}, {"member": "e⁻ + ZnCpMe → ZnMe⁺ + Cp + 2 e⁻", "ωB97M-V": 10.34, "PBE0-D3(BJ)": 10.28, "r²SCAN-D4": 10.37, "B2GP-PLYP-D3(BJ)": 10.33, "CCSD(T)": 10.63}, {"member": "e⁻ + GaCpMe → GaMe⁺ + Cp + 2 e⁻", "ωB97M-V": 8.99, "PBE0-D3(BJ)": 9.02, "r²SCAN-D4": 9.08, "B2GP-PLYP-D3(BJ)": 9.09, "CCSD(T)": 9.13}, {"member": "e⁻ + InCpMe → InMe⁺ + Cp + 2 e⁻", "ωB97M-V": 8.56, "PBE0-D3(BJ)": 8.5, "r²SCAN-D4": 8.54, "B2GP-PLYP-D3(BJ)": 8.57, "CCSD(T)": 8.61}, {"member": "e⁻ + SiCpMe → SiMe⁺ + Cp + 2 e⁻", "ωB97M-V": 9.85, "PBE0-D3(BJ)": 10.12, "r²SCAN-D4": 10.09, "B2GP-PLYP-D3(BJ)": 10.01, "CCSD(T)": 10.03}], "agreement": {"margin": 0.05, "all methods": {"on_each_member's_sign": {"agree": 9, "disagree": 0}, "on_each_pair's_order": {"agree": 30, "disagree": 3, "too_close_to_tell": 3}}, "PBE0-D3(BJ) against ωB97M-V": {"on_each_member's_sign": {"agree": 9, "disagree": 0}, "on_each_pair's_order": {"agree": 34, "disagree": 0, "too_close_to_tell": 2}, "mean_difference": 0.00667, "mean_absolute_difference_as_percent_of_the_mean_size": 0.7, "mean_absolute_difference_in_changes_between_members_as_percent_of_their_mean_size": 12.7}, "r²SCAN-D4 against ωB97M-V": {"on_each_member's_sign": {"agree": 9, "disagree": 0}, "on_each_pair's_order": {"agree": 33, "disagree": 1, "too_close_to_tell": 2}, "mean_difference": 0.0233, "mean_absolute_difference_as_percent_of_the_mean_size": 0.8, "mean_absolute_difference_in_changes_between_members_as_percent_of_their_mean_size": 12.6}, "B2GP-PLYP-D3(BJ) against ωB97M-V": {"on_each_member's_sign": {"agree": 9, "disagree": 0}, "on_each_pair's_order": {"agree": 32, "disagree": 0, "too_close_to_tell": 4}, "mean_difference": 0.138, "mean_absolute_difference_as_percent_of_the_mean_size": 1.4, "mean_absolute_difference_in_changes_between_members_as_percent_of_their_mean_size": 11.9}, "CCSD(T) against ωB97M-V": {"on_each_member's_sign": {"agree": 9, "disagree": 0}, "on_each_pair's_order": {"agree": 31, "disagree": 2, "too_close_to_tell": 3}, "mean_difference": 0.228, "mean_absolute_difference_as_percent_of_the_mean_size": 2.2, "mean_absolute_difference_in_changes_between_members_as_percent_of_their_mean_size": 15.6}}}, {"quantity": "the threshold at 0 K of dissociative attachment, with the electron on what remains, in eV", "methods_and_checks": ["A threshold is the least energy that an electron has to bring for the parts at rest, with no barrier or resonance calculated, and a negative one means that the step gives out energy. Single points in PySCF, in a triple-zeta basis with diffuse functions (quadruple zeta for CCSD(T)), on ωB97X-D3(BJ) structures, with a shared spin–orbit shift and, unless the value is vertical, zero-point energy. A member may never have been made. Each ion has the lowest form that any start reached. Other isomers weren't searched for, and may lie lower. Thresholds of attachment aren't checked against measurements."], "members": [{"member": "e⁻ + TiCpMe → TiMe⁻ + Cp", "ωB97M-V": 3.58, "PBE0-D3(BJ)": 3.62, "r²SCAN-D4": 3.56, "B2GP-PLYP-D3(BJ)": 3.75, "CCSD(T)": 3.76}, {"member": "e⁻ + ZrCpMe → ZrMe⁻ + Cp", "note": "In the reference determinant of B2GP-PLYP-D3(BJ), ZrMe⁻ is a mixture of spins (⟨S²⟩ is 2.21, against 2.00 for a pure triplet), which makes B2GP-PLYP-D3(BJ) less sure.", "ωB97M-V": 3.87, "PBE0-D3(BJ)": 3.92, "r²SCAN-D4": 3.78, "B2GP-PLYP-D3(BJ)": 4.15, "CCSD(T)": 3.92}, {"member": "e⁻ + HfCpMe → HfMe⁻ + Cp", "note": "In ωB97M-V, HfCpMe is a mixture of spins (⟨S²⟩ is 0.41, against 0.00 for a pure singlet), and no energy is corrected for that.", "ωB97M-V": 4.39, "PBE0-D3(BJ)": 4.17, "r²SCAN-D4": 4.07, "B2GP-PLYP-D3(BJ)": 4.44, "CCSD(T)": 4.23}, {"member": "e⁻ + MoCpMe → MoMe⁻ + Cp", "note": "In the reference determinant of B2GP-PLYP-D3(BJ), MoMe⁻ is a mixture of spins (⟨S²⟩ is 6.60, against 6.00 for a pure quintet), which makes B2GP-PLYP-D3(BJ) less sure.", "ωB97M-V": 2.75, "PBE0-D3(BJ)": 2.79, "r²SCAN-D4": 2.62, "B2GP-PLYP-D3(BJ)": 3.09, "CCSD(T)": 2.85}, {"member": "e⁻ + RuCpMe → RuMe⁻ + Cp", "note": "In ωB97M-V, RuMe⁻ is a mixture of spins (⟨S²⟩ is 2.24, against 2.00 for a pure triplet), and no energy is corrected for that.", "ωB97M-V": 3.16, "PBE0-D3(BJ)": 3.09, "r²SCAN-D4": 3.01, "B2GP-PLYP-D3(BJ)": 3.59, "CCSD(T)": 3.41}, {"member": "e⁻ + ZnCpMe → ZnMe⁻ + Cp", "ωB97M-V": 2.28, "PBE0-D3(BJ)": 2.23, "r²SCAN-D4": 2.2, "B2GP-PLYP-D3(BJ)": 2.33, "CCSD(T)": 2.54}, {"member": "e⁻ + InCpMe → InMe⁻ + Cp", "ωB97M-V": 1.05, "PBE0-D3(BJ)": 0.99, "r²SCAN-D4": 0.98, "B2GP-PLYP-D3(BJ)": 1.14, "CCSD(T)": 1.04}, {"member": "e⁻ + SiCpMe → SiMe⁻ + Cp", "ωB97M-V": 2.36, "PBE0-D3(BJ)": 2.13, "r²SCAN-D4": 1.92, "B2GP-PLYP-D3(BJ)": 2.31, "CCSD(T)": 2.18}], "agreement": {"margin": 0.05, "all methods": {"on_each_member's_sign": {"agree": 8, "disagree": 0}, "on_each_pair's_order": {"agree": 27, "disagree": 1}}, "PBE0-D3(BJ) against ωB97M-V": {"on_each_member's_sign": {"agree": 8, "disagree": 0}, "on_each_pair's_order": {"agree": 27, "disagree": 1}, "mean_difference": -0.0625, "mean_absolute_difference_as_percent_of_the_mean_size": 3.2, "mean_absolute_difference_in_changes_between_members_as_percent_of_their_mean_size": 10.2}, "r²SCAN-D4 against ωB97M-V": {"on_each_member's_sign": {"agree": 8, "disagree": 0}, "on_each_pair's_order": {"agree": 27, "disagree": 1}, "mean_difference": -0.162, "mean_absolute_difference_as_percent_of_the_mean_size": 5.5, "mean_absolute_difference_in_changes_between_members_as_percent_of_their_mean_size": 12.5}, "B2GP-PLYP-D3(BJ) against ωB97M-V": {"on_each_member's_sign": {"agree": 8, "disagree": 0}, "on_each_pair's_order": {"agree": 27, "disagree": 0, "too_close_to_tell": 1}, "mean_difference": 0.17, "mean_absolute_difference_as_percent_of_the_mean_size": 6.2, "mean_absolute_difference_in_changes_between_members_as_percent_of_their_mean_size": 15.8}, "CCSD(T) against ωB97M-V": {"on_each_member's_sign": {"agree": 8, "disagree": 0}, "on_each_pair's_order": {"agree": 27, "disagree": 1}, "mean_difference": 0.0613, "mean_absolute_difference_as_percent_of_the_mean_size": 5.1, "mean_absolute_difference_in_changes_between_members_as_percent_of_their_mean_size": 16.2}}}]}